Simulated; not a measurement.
{"material": "Ta₂Se on ZnSe(001)", "family": "metallic compounds on III–V and II–VI semiconductors", "design": {"semiconductor": "ZnSe", "face": "(001)", "contact": "Ta2Se"}, "name": "Ta₂Se on ZnSe(001)", "semiconductor": "ZnSe", "semiconductor_face": "(001)", "contact": "Ta2Se", "contact_structure": "relaxed from COD 1540056", "contact_space_group": "P4/nmm", "spin": "none, so any magnetic order is left out", "terminating_element": null, "segregated_element": null, "method": "Periodic cells of alternating semiconductor and contact, each with two interfaces and its own orientation of the contact, which takes the strain. The learned potential PET-MAD chose each cell's endings and arrangement. Our DFT code then relaxed all but the semiconductor's middle in r²SCAN (PAW, 480 eV). A barrier joins r²SCAN's Fermi level to the bulk's HSE06 band edges through the electrostatic potential in that middle, with spin–orbit coupling in the valence edge. It and the interface energy are means of the cell's two interfaces. The interface energy is against the bulk semiconductor and the strained contact, whose strain energy is the learned potential's, at the chemical potentials given, which are in the middle of any range that is left free, and against the pure element for any added atoms. That with no reservoir has each cell at the potentials that favour it least, of those that the two crystals allow. A relaxation has settled once its forces are under 0.12 eV/Å and the next step promises under 0.03 eV, or once they are under 0.35 eV/Å and two steps have gained under 0.03 eV.", "check_against_measurements": {"summary": "This method failed its comparison with measurements on such contacts. Against 47 published barriers of cleanly laid contacts on III–V crystals, nearly all pure metals and two on an antimony-covered face, it was 0.30 eV off (root mean square), and 0.19 eV too low on average. The difference between two contacts on one crystal was 0.22 eV off, which is worse than the 0.17 eV of predicting none, though the difference between two semiconductors under one metal did beat that. These compounds, the ordered alloys and interface energies are unchecked. So these values are this method's, and aren't known to be a real contact's.", "properties": {}}, "notes": ["with one cell, the barrier is that of the arrangement found, and another search could give a different one", "every interface is clean and at 0 K; the search lets the outer 3 to 4 Å of each crystal mix, which for a reactive metal can take up most or all of the contact, as that may be only 11 Å thick", "the search is short and can miss the lowest arrangement, and the barriers have no image lowering or band bending", "the k-mesh is shifted to leave out the zone's centre, so states at a band's very edge aren't sampled; a negative barrier means that the Fermi level lies in the band, and its size is rough", "VASP supplied the band edges' small steps from the k-mesh to the true extrema, and the spin–orbit shift", "the comparison with measurements above has no II–VI crystal; in a separate one, electron barriers on ZnS, ZnTe and CdTe were nearly 0.4 eV too low"], "electron_barrier_eV": 1.48, "hole_barrier_eV": 0.81, "hse06_band_gap_eV": 2.29, "interface_energy_J_per_m2": 0.12, "interface_energy_with_no_reservoir_J_per_m2": 1.46, "values_are": "means over the cells", "cells_without_a_result": 0, "barrier_standard_error_eV": 0.2, "barrier_standard_error_is": "from the difference between a cell's two interfaces", "chemical_potentials_against_the_elements_eV": {"Zn": -0.92, "Se": -0.79, "Ta": -0.39}, "cells": [{"contact_face": "(001)", "contact_strains_percent": [-6.2, -6.2], "area_angstrom2": 80.3, "formula": "Se78Ta44Zn39", "electron_barrier_eV": 1.48, "hole_barrier_eV": 0.81, "interface_energy_J_per_m2": 0.12, "rough_electron_barriers_at_the_semiconductors_upper_and_lower_faces_from_the_field_in_its_middle_eV": [1.29, 1.68], "k_mesh": [4, 4, 1], "largest_force_eV_per_angstrom": 0.176, "relaxation_settled": true, "thickest_mixed_layer_angstrom": 1.1, "contact_atoms": 76, "contact_atoms_over_3.6_angstrom_from_the_semiconductors": 55, "structure_from_the_learned_potential": {"lattice_angstrom": [[4.007, 8.015, 0.0], [-8.015, 4.007, 0.0], [0.404, -2.439, 44.737]], "species": ["Se", "Se", "Se", "Se", "Se", "Se", "Ta", "Ta", "Ta", "Ta", "Se", "Ta", "Ta", "Ta", "Se", "Se", "Se", "Se", "Zn", "Se", "Se", "Se", "Zn", "Zn", "Zn", "Se", "Se", "Se", "Se", "Se", "Zn", "Zn", "Zn", "Zn", "Zn", "Se", "Se", "Se", "Se", "Se", "Zn", "Zn", "Zn", "Zn", "Zn", "Se", "Se", "Se", "Se", "Se", "Zn", "Zn", "Zn", "Zn", "Zn", "Se", "Se", "Se", "Se", "Se", "Zn", "Zn", "Zn", "Zn", "Zn", "Se", "Se", "Se", "Se", "Se", "Zn", "Zn", "Zn", "Zn", "Zn", "Se", "Se", "Se", "Se", "Se", "Zn", "Zn", "Zn", "Zn", "Zn", "Se", "Se", "Se", "Se", "Se", "Zn", "Zn", "Zn", "Zn", "Se", "Se", "Se", "Se", "Se", "Se", "Ta", "Ta", "Ta", "Ta", "Se", "Ta", "Zn", "Se", "Se", "Se", "Se", "Se", "Se", "Se", "Se", "Se", "Se", "Se", "Se", "Se", "Se", "Ta", "Ta", "Ta", "Ta", "Ta", "Ta", "Ta", "Ta", "Ta", "Ta", "Ta", "Ta", "Ta", "Ta", "Ta", "Ta", "Ta", "Ta", "Ta", "Ta", "Ta", "Ta", "Ta", "Ta", "Ta", "Ta", "Ta", "Ta", "Ta", "Ta", "Ta", "Ta", "Se", "Se", "Se", "Se", "Se", "Se", "Se", "Se"], "cartesian_positions_angstrom": [[-3.688, 2.559, -15.47], [1.71, 7.33, -15.324], [-4.574, 6.101, -15.287], [-3.149, 9.406, -15.095], [-1.316, 5.221, -14.845], [-0.09, 1.571, -14.472], [-2.581, 7.219, -13.876], [-3.581, 4.325, -13.69], [-2.553, 1.321, -13.648], [-4.412, 10.981, -13.548], [1.962, 4.605, -13.562], [0.268, 6.556, -13.335], [-5.894, 6.149, -13.03], [-0.358, 3.671, -12.764], [-5.898, 3.618, -12.76], [-0.857, 8.631, -12.527], [-3.628, 6.344, -11.768], [-2.606, 3.023, -11.703], [2.677, 8.348, -11.198], [-4.216, 9.954, -11.183], [-0.077, 5.594, -11.005], [0.597, 2.128, -10.992], [-2.348, 10.14, -9.621], [-2.093, 5.933, -9.564], [1.939, 5.782, -9.478], [2.015, 8.053, -8.69], [-5.945, 4.146, -8.567], [-2.043, 8.05, -8.461], [-2.038, 3.873, -8.449], [-5.994, 7.74, -8.397], [-7.958, 4.045, -7.199], [0.051, 8.05, -7.128], [-0.014, 4.002, -7.088], [-4.019, 3.981, -7.085], [-4.091, 8.024, -6.971], [0.0, 9.997, -5.654], [-4.002, 5.984, -5.622], [-4.01, 10.08, -5.67], [-0.016, 1.979, -5.661], [0.012, 6.042, -5.687], [2.004, 6.011, -4.25], [-2.004, 2.004, -4.25], [-2.004, 6.011, -4.25], [-2.004, 10.018, -4.25], [-6.011, 6.011, -4.25], [2.004, 8.014, -2.834], [-2.004, 4.007, -2.834], [-2.004, 8.014, -2.834], [-6.011, 4.007, -2.834], [-6.011, 8.014, -2.834], [-4.007, 8.014, -1.417], [0.0, 0.0, -1.417], [0.0, 4.007, -1.417], [0.0, 8.014, -1.417], [-4.007, 4.007, -1.417], [-4.007, 10.018, 0.0], [0.0, 2.004, 0.0], [0.0, 6.011, 0.0], [0.0, 10.018, 0.0], [-4.007, 6.011, 0.0], [-2.004, 6.011, 1.417], [-2.004, 10.018, 1.417], [-6.011, 6.011, 1.417], [2.004, 6.011, 1.417], [-2.004, 2.004, 1.417], [-2.004, 8.014, 2.834], [-6.011, 4.007, 2.834], [-6.011, 8.014, 2.834], [2.004, 8.014, 2.834], [-2.004, 4.007, 2.834], [0.0, 4.007, 4.25], [0.0, 8.014, 4.25], [-4.007, 4.007, 4.25], [-4.007, 8.014, 4.25], [0.0, 0.0, 4.25], [0.016, 6.007, 5.641], [0.009, 10.014, 5.673], [-4.004, 6.013, 5.656], [-4.002, 10.021, 5.687], [-0.038, 2.005, 5.683], [-6.025, 6.039, 7.035], [-1.979, 6.056, 7.054], [1.995, 6.163, 7.09], [-1.983, 9.867, 7.11], [-2.032, 1.91, 7.151], [-5.894, 4.016, 8.427], [1.9, 4.072, 8.462], [-1.886, 7.914, 8.533], [-2.057, 4.023, 8.528], [1.845, 8.022, 8.635], [-4.022, 11.938, 9.559], [-4.009, 7.848, 9.609], [-0.062, 3.861, 9.856], [-4.029, 4.272, 9.998], [-3.369, 9.941, 10.83], [0.24, 1.817, 11.322], [-4.245, 6.24, 11.419], [-3.303, 2.479, 11.666], [-0.86, 5.167, 12.12], [1.87, 7.158, 13.023], [-4.039, 10.022, 13.104], [-1.041, 2.866, 13.233], [-6.108, 6.115, 13.245], [-4.274, 2.676, 13.849], [-1.867, 8.745, 14.066], [0.768, 4.99, 14.069], [-1.956, 6.284, 14.098], [-6.675, 3.77, 14.233], [-4.922, 8.119, 14.464], [-3.991, 5.084, 14.681], [-2.508, 1.83, 15.206], [0.475, 2.737, 15.293], [-0.311, 6.128, 15.887], [-1.298, 4.093, 18.58], [-0.298, 1.087, 18.577], [-5.304, 6.098, 18.579], [-4.302, 3.093, 18.58], [0.706, 8.104, 18.607], [1.711, 5.094, 18.594], [-3.302, 10.104, 18.564], [-2.305, 7.103, 18.595], [0.703, 3.088, 19.942], [-6.31, 4.091, 19.934], [-3.3, 5.092, 19.94], [-2.298, 2.092, 19.947], [2.715, 7.096, 19.942], [-4.302, 8.102, 19.944], [-1.303, 9.107, 19.943], [-0.298, 6.092, 19.95], [-1.298, 4.09, 21.653], [-0.295, 1.083, 21.655], [-5.303, 6.093, 21.653], [-4.303, 3.09, 21.653], [0.707, 8.099, 21.653], [1.71, 5.092, 21.652], [-3.3, 10.102, 21.66], [-2.298, 7.097, 21.656], [0.708, 3.088, 23.256], [-6.305, 4.091, 23.261], [-3.299, 5.092, 23.264], [-2.299, 2.086, 23.264], [2.709, 7.096, 23.266], [-4.302, 8.097, 23.265], [-1.293, 9.1, 23.262], [-0.292, 6.094, 23.258], [-1.291, 4.09, 24.97], [-0.295, 1.088, 24.976], [-5.311, 6.094, 24.968], [-4.305, 3.087, 24.973], [0.705, 8.098, 24.977], [1.704, 5.094, 24.97], [-3.298, 10.107, 24.971], [-2.288, 7.101, 24.965], [0.709, 3.092, 26.342], [-6.306, 4.095, 26.345], [-3.296, 5.102, 26.308], [-2.298, 2.093, 26.34], [2.713, 7.098, 26.335], [-4.296, 8.098, 26.311], [-1.299, 9.105, 26.344], [-0.296, 6.093, 26.349]]}, "structure_relaxed_in_r2scan": {"lattice_angstrom": [[4.007, 8.015, 0.0], [-8.015, 4.007, 0.0], [0.302, -2.456, 44.75]], "species": ["Se", "Se", "Se", "Se", "Se", "Se", "Ta", "Ta", "Ta", "Ta", "Se", "Ta", "Ta", "Ta", "Se", "Se", "Se", "Se", "Zn", "Se", "Se", "Se", "Zn", "Zn", "Zn", "Se", "Se", "Se", "Se", "Se", "Zn", "Zn", "Zn", "Zn", "Zn", "Se", "Se", "Se", "Se", "Se", "Zn", "Zn", "Zn", "Zn", "Zn", "Se", "Se", "Se", "Se", "Se", "Zn", "Zn", "Zn", "Zn", "Zn", "Se", "Se", "Se", "Se", "Se", "Zn", "Zn", "Zn", "Zn", "Zn", "Se", "Se", "Se", "Se", "Se", "Zn", "Zn", "Zn", "Zn", "Zn", "Se", "Se", "Se", "Se", "Se", "Zn", "Zn", "Zn", "Zn", "Zn", "Se", "Se", "Se", "Se", "Se", "Zn", "Zn", "Zn", "Zn", "Se", "Se", "Se", "Se", "Se", "Se", "Ta", "Ta", "Ta", "Ta", "Se", "Ta", "Zn", "Se", "Se", "Se", "Se", "Se", "Se", "Se", "Se", "Se", "Se", "Se", "Se", "Se", "Se", "Ta", "Ta", "Ta", "Ta", "Ta", "Ta", "Ta", "Ta", "Ta", "Ta", "Ta", "Ta", "Ta", "Ta", "Ta", "Ta", "Ta", "Ta", "Ta", "Ta", "Ta", "Ta", "Ta", "Ta", "Ta", "Ta", "Ta", "Ta", "Ta", "Ta", "Ta", "Ta", "Se", "Se", "Se", "Se", "Se", "Se", "Se", "Se"], "cartesian_positions_angstrom": [[-3.62, 2.549, -15.455], [1.614, 7.327, -15.399], [-4.527, 6.056, -15.285], [-3.129, 9.44, -15.178], [-1.333, 5.331, -14.778], [-0.086, 1.614, -14.534], [-2.614, 7.367, -13.899], [-3.779, 4.21, -13.668], [-2.546, 1.161, -13.565], [-4.622, 11.085, -13.543], [2.015, 4.696, -13.598], [0.266, 6.654, -13.262], [-5.948, 6.26, -13.11], [-0.234, 3.713, -12.755], [-5.98, 3.667, -12.788], [-0.939, 8.661, -12.419], [-3.634, 6.37, -11.842], [-2.515, 3.079, -11.774], [2.666, 8.38, -11.114], [-4.254, 9.977, -11.187], [-0.034, 5.618, -10.97], [0.655, 2.166, -11.003], [-2.374, 10.139, -9.642], [-2.03, 5.927, -9.518], [1.985, 5.792, -9.42], [2.019, 8.078, -8.666], [-5.944, 4.146, -8.584], [-2.058, 8.059, -8.466], [-2.05, 3.844, -8.458], [-6.008, 7.731, -8.38], [-7.937, 4.047, -7.188], [0.03, 8.058, -7.113], [-0.033, 4.0, -7.073], [-4.032, 3.98, -7.087], [-4.096, 8.018, -6.956], [-0.001, 10.004, -5.652], [-4.001, 5.978, -5.628], [-4.008, 10.08, -5.673], [-0.014, 1.978, -5.658], [0.008, 6.046, -5.691], [2.004, 6.011, -4.25], [-2.004, 2.004, -4.25], [-2.004, 6.011, -4.25], [-2.004, 10.018, -4.25], [-6.011, 6.011, -4.25], [2.004, 8.014, -2.834], [-2.004, 4.007, -2.834], [-2.004, 8.014, -2.834], [-6.011, 4.007, -2.834], [-6.011, 8.014, -2.834], [-4.007, 8.014, -1.417], [0.0, 0.0, -1.417], [0.0, 4.007, -1.417], [0.0, 8.014, -1.417], [-4.007, 4.007, -1.417], [-4.007, 10.018, 0.0], [0.0, 2.004, 0.0], [0.0, 6.011, 0.0], [0.0, 10.018, 0.0], [-4.007, 6.011, 0.0], [-2.004, 6.011, 1.417], [-2.004, 10.018, 1.417], [-6.011, 6.011, 1.417], [2.004, 6.011, 1.417], [-2.004, 2.004, 1.417], [-2.004, 8.014, 2.834], [-6.011, 4.007, 2.834], [-6.011, 8.014, 2.834], [2.004, 8.014, 2.834], [-2.004, 4.007, 2.834], [0.0, 4.007, 4.25], [0.0, 8.014, 4.25], [-4.007, 4.007, 4.25], [-4.007, 8.014, 4.25], [0.0, 0.0, 4.25], [0.011, 6.006, 5.643], [0.016, 10.011, 5.666], [-3.997, 6.017, 5.655], [-4.012, 10.021, 5.699], [-0.042, 2.007, 5.689], [-6.019, 6.058, 7.015], [-1.976, 6.065, 7.054], [1.978, 6.172, 7.089], [-1.978, 9.856, 7.087], [-2.038, 1.901, 7.152], [-5.866, 4.028, 8.391], [1.905, 4.072, 8.487], [-1.858, 7.924, 8.534], [-2.055, 4.023, 8.53], [1.827, 8.014, 8.653], [-4.004, 11.876, 9.45], [-3.984, 7.87, 9.61], [-0.068, 3.774, 9.84], [-4.033, 4.333, 10.0], [-3.242, 9.971, 10.833], [0.23, 1.701, 11.328], [-4.199, 6.289, 11.434], [-3.287, 2.539, 11.66], [-0.828, 5.225, 12.097], [1.911, 7.154, 12.871], [-4.0, 10.027, 13.077], [-0.971, 2.929, 13.139], [-6.11, 6.034, 13.213], [-4.231, 2.664, 13.862], [-1.818, 8.752, 14.047], [0.838, 5.073, 14.02], [-1.931, 6.277, 14.154], [-6.645, 3.737, 14.303], [-4.872, 8.107, 14.356], [-3.979, 5.081, 14.678], [-2.388, 1.89, 15.155], [0.57, 2.815, 15.227], [-0.201, 6.168, 15.883], [-1.303, 4.1, 18.674], [-0.339, 1.103, 18.495], [-5.322, 6.118, 18.301], [-4.288, 3.073, 18.302], [0.69, 8.095, 18.711], [1.678, 5.099, 18.646], [-3.338, 10.092, 18.247], [-2.304, 7.09, 18.584], [0.766, 3.007, 19.912], [-6.289, 4.065, 19.717], [-3.436, 5.077, 19.851], [-2.357, 2.116, 19.936], [2.824, 7.076, 19.902], [-4.299, 8.1, 19.869], [-1.391, 9.213, 19.843], [-0.334, 6.102, 19.999], [-1.328, 4.083, 21.636], [-0.279, 1.07, 21.633], [-5.32, 6.063, 21.695], [-4.361, 3.112, 21.699], [0.69, 8.119, 21.631], [1.715, 5.083, 21.632], [-3.291, 10.124, 21.706], [-2.35, 7.116, 21.636], [0.677, 3.097, 23.291], [-6.336, 4.098, 23.375], [-3.302, 5.097, 23.321], [-2.307, 2.083, 23.275], [2.681, 7.105, 23.292], [-4.323, 8.103, 23.306], [-1.305, 9.09, 23.323], [-0.309, 6.097, 23.246], [-1.301, 4.086, 25.033], [-0.35, 1.098, 25.055], [-5.332, 6.11, 25.017], [-4.294, 3.072, 25.024], [0.703, 8.094, 25.04], [1.668, 5.113, 25.023], [-3.334, 10.102, 25.033], [-2.286, 7.094, 25.017], [0.692, 3.092, 26.416], [-6.327, 4.096, 26.356], [-3.321, 5.106, 26.352], [-2.318, 2.096, 26.459], [2.694, 7.096, 26.435], [-4.318, 8.095, 26.362], [-1.319, 9.105, 26.395], [-0.314, 6.091, 26.446]]}}], "notes_on_the_results": {"notes": ["the search could add or remove atoms at the chemical potentials given, as if from a reservoir, and the interface energy includes what that gained; had the two crystals been their only source, with pure elements left over, the same cells would give 1.46 J/m², or less if those elements reacted in turn", "the calculated gap is 0.2 to 0.4 eV narrower than the measured one"]}, "run_times": ["structure search with the learned potential PET-MAD, 2 runs (124 to 161 atoms): 531 to 828 s each on 16 vCPUs (AMD EPYC).", "r²SCAN relaxation in our DFT code (161 atoms): 1,391 s on 16 vCPUs (AMD EPYC).", "r²SCAN single point in our DFT code (161 atoms): 935 s on 60 vCPUs (AMD EPYC)."]}